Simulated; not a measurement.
{"step": "CH2C(CH)CH2* → CH2C(C)CH2* + H*", "face": "θ-CuAl₂(001)", "about": "Part of a network of reactions for the thermal atomic layer deposition of CuAl2 on itself. The slab was cut from the crystal at rev-vdW-DF2's lattice (a = 6.044, c = 4.870 Å), and is 7.1 Å thick, with its lowest 55% of atoms held and Al outermost. In rev-vdW-DF2 it had the lowest surface energy of 29 endings of 9 low-index faces that aren't polar, each in its smallest cell, at chemical potentials midway between those of the film's equilibria with its two neighbouring solids. In rev-vdW-DF2's tests of this slab with Cl, CO and an adatom, a finer k-mesh than the energies' moved an energy of adsorption by up to 0.07 eV (5.8%), a wider cell (where the site was the same) by 0.02 eV (1.8%), and more held layers by 0.10 eV (8.0%), where the percentages are of those energies' mean size. The film is taken to be this form of the crystal, though it may grow in another, or be amorphous.", "method": "Plane-wave PAW DFT in our DFT code. rev-vdW-DF2 made the structures and vibrations, from starts that learned potentials proposed, and r²SCAN+rVV10, optB88-vdW and RPBE are single points on those structures. optB88-vdW is close kin to rev-vdW-DF2, so their agreement shows little, and RPBE has no dispersion, so it binds large fragments too weakly. A star marks what is adsorbed. Each fragment is alone in its cell on a clean face, where a film that grows is crowded and rough. Energies are electronic, with no zero-point energy unless they say so. The slab is Al64Cu24, with its lowest 48 atoms held, in a cell of 1.46 nm² by 22.5 Å, with a dipole correction. Its k-mesh is 3×3 for structures and 3×3 for energies, which are extrapolated from a Gaussian smearing of 0.2 eV. Each energy had a search for lower electronic states. rev-vdW-DF2's also tested for a magnet, and the other methods have spin only where it found one. Wavenumbers are with the slab held still, so by the reduced mass the stretch of a bond to one of its atoms is too low, by up to about half where that atom is much the lighter. Reactants and products are each at their lowest found, and apart, from runs that aren't among those timed here. Atoms count as bonded within 1.22 times the sum of their covalent radii plus 0.1 Å, and hollows of different stacking aren't told apart.", "search": "The learned potential PET-MAD began 18 scans and 40 guesses with the bonds half made, and refined the lowest, which it also tried at 24 other places. Another learned potential climbed from 32 copies of the lowest tops. DFT tried 4 of the lowest paths, and a lower one may exist. Moves between sites and conformers are taken to be faster than the step. One calculator jumped between all these structures, which is the likely cause of any warning on its trajectory's energy.", "known_errors": ["Against 15 barriers of small molecules on Ru, Rh, Ir and NiAl, derived from measurements (three are those of functionals that match molecular beams, one of them RPBE), the mean absolute error was 0.41 eV (46% of the mean size) in rev-vdW-DF2, 0.50 (55%) in r²SCAN+rVV10, 0.35 (39%) in optB88-vdW and 0.16 (18%) in RPBE. On average rev-vdW-DF2 put the 7 from the gas 0.56 eV (77%) too low, the 5 splittings on the surface 0.29 eV (31%) too low and the 3 recombinations 0.28 eV (22%) too high. In rev-vdW-DF2, 29 differences between them of over 0.2 eV (0.87 on average) were 58% off, and 86% had the right sign. So rev-vdW-DF2 missed our pass mark (0.2 eV and 25%, with differences under 50% off and 85% right in sign). RPBE met it. Trends between faces are barely tested. No measured case had a halogen, a precursor or a large ligand, or was on Mo or a silicide.", "A random 162 steps were searched again on PET-MAD alone, about three times as hard and from another seed. In rev-vdW-DF2 its top was over 0.1 eV lower (about 14% of a typical barrier) in 24, and that much higher in 11. Only 10 of the lower ones were converged saddles that lead to the products, and those were at most 0.5 eV lower.", "As a test of the program alone, VASP made r²SCAN+rVV10 single points on the same structures for 1099 steps of smaller fragments without spin. Its barriers differed from our DFT code's by a mean 0.004 eV (0.6% of their mean size), and by at most 0.03."], "outcome": "The top is a saddle that was converged on DFT's forces, with a negative curvature along its mode. DFT relaxations from its two sides gave the structures before and after it. Those could stop at 0.05 eV/Å, so either may be a shelf and no true minimum.", "top_above_the_reactants_eV": {"rev-vdW-DF2": 1.67, "r²SCAN+rVV10": 1.79, "optB88-vdW": 1.66, "RPBE": 1.72, "range": "0.13 eV, 8% of their mean size (0.13 eV without RPBE)"}, "reaction_energy_eV": {"rev-vdW-DF2": 0.48, "r²SCAN+rVV10": 0.6, "optB88-vdW": 0.41, "RPBE": 0.47, "range": "0.19 eV, 39% of their mean size (0.19 eV without RPBE)", "signs": "agree"}, "rates": {"about": "By transition-state theory, at kT/h over the highest in free energy of the top and the two sides, with no tunnelling, diffusion or count of equivalent paths. Where two fragments meet, a constant is per site, and is to be multiplied by both coverages. The adsorbate's atoms vibrate harmonically on a rigid slab, with imaginary modes and those under 50 cm⁻¹ raised to that, which understates the entropy of what is loosely bound.", "°C": [200, 300, 400], "forward": {"rev-vdW-DF2_zero_point_change_to_the_top_eV": -0.17, "rev-vdW-DF2_prefactor_over_the_top_at_300_°C_per_s": "1.3e+13", "log10_rate_constant_per_s": {"rev-vdW-DF2": [-2.9, 0.0, 2.0], "r²SCAN+rVV10": [-4.2, -1.1, 1.1], "optB88-vdW": [-2.9, 0.0, 2.0], "RPBE": [-3.5, -0.5, 1.6], "range": [1.3, 1.1, 0.9], "range_without_RPBE": [1.3, 1.1, 0.9]}}, "backward": {"rev-vdW-DF2_zero_point_change_to_the_top_eV": -0.04, "rev-vdW-DF2_prefactor_over_the_top_at_300_°C_per_s": "7.8e+12", "log10_rate_constant_per_s": {"rev-vdW-DF2": [0.6, 2.8, 4.3], "r²SCAN+rVV10": [0.6, 2.8, 4.3], "optB88-vdW": [-0.1, 2.2, 3.8], "RPBE": [-0.1, 2.2, 3.8], "range": [0.7, 0.6, 0.5], "range_without_RPBE": [0.7, 0.6, 0.5]}}}, "in_rev-vdW-DF2": {"apart": {"CH2C(CH)CH2*": "C to 2 Al; C to 1 Al (×2)", "CH2C(C)CH2*": "C to 3 Al; C to 1 Al (×3)", "H*": "H to 1 Al"}, "along_the_path": {"before": {"eV_against_the_top_on_the_structures_mesh": -1.67, "parting_C1–H2_Å": 1.11, "bonded": "C to 2 Al; C to 1 Al (×2)"}, "top": {"eV_against_the_top_on_the_structures_mesh": 0.0, "parting_C1–H2_Å": 1.86, "bonded": "C to 3 Al; H to 1 Al; C to 1 Al (×3)"}, "after": {"eV_against_the_top_on_the_structures_mesh": -0.84, "parting_C1–H2_Å": 3.21, "bonded": "C to 3 Al; H to 2 Al; C to 1 Al (×3)"}}, "at_the_top": {"bonds_to_the_slab_Å": {"C1–Al(s)": [1.98, 2.02, 2.45], "H2–Al(s)": [1.69], "C3–Al(s)": [2.34], "C4–Al(s)": [2.06], "C7–Al(s)": [2.09]}, "own_bonds_Å": {"C1–C3": 1.42, "C3–C4": 1.45, "C4–H5": 1.1, "C4–H6": 1.09, "C3–C7": 1.47, "C7–H8": 1.1, "C7–H9": 1.1}, "bader_charge_e": -2.9, "bader_charges_e": {"C1": -1.39, "H2": -0.43, "C3": -0.08, "C4": -0.52, "H5": 0.03, "H6": 0.02, "C7": -0.57, "H8": 0.01, "H9": 0.02}, "work_function_eV": {"clean": 4.06, "with_it": 4.09}, "largest_move_of_a_slab_atom_Å": 0.74, "wavenumbers_cm-1": "953i 135 173 280 291 349 376 477 537 581 635 639 678 806 886 936 1006 1053 1232 1302 1393 1404 1470 2947 2999 3017 3084", "structure_Å": "C1 0.00 0.00 1.37; H2 1.50 0.98 1.86; C3 0.22 -1.18 2.14; C4 -0.95 -1.99 2.42; H5 -1.84 -1.44 2.75; H6 -0.79 -2.94 2.94; C7 1.56 -1.78 2.28; H8 1.59 -2.58 3.03; H9 2.33 -1.02 2.49; Al(s) -1.37 1.04 0.40; Al(s) -1.11 -1.93 0.37; Al(s) 1.50 0.66 0.20; Al(s) 2.13 -2.51 0.41"}}, "doubts": ["Some of these results are doubtful; see the notes after them."], "notes_on_the_results": {"doubts": ["CH2C(CH)CH2* moves an atom of the slab by 0.87 Å, so it doesn't simply lie on the face as that was cut.", "CH2C(C)CH2* moves an atom of the slab by 0.76 Å, so it doesn't simply lie on the face as that was cut."]}, "run_times": ["a search for a fragment's poses with the learned potential PET-MAD (97 atoms): 579 s on 16 vCPUs (AMD EPYC).", "a search for a step's saddles with the learned potential PET-MAD (97 atoms): 1,060 s on 16 vCPUs (AMD EPYC).", "rev-vdW-DF2 search for a saddle and its ends in our DFT code, with the learned potential PET-MAD choosing the steps, 2 runs (97 atoms): 550 to 899 s each on 16 vCPUs (AMD EPYC).", "rev-vdW-DF2 relaxation of a slab in our DFT code (88 atoms): 45 s on 16 vCPUs (AMD EPYC).", "rev-vdW-DF2 single point on a slab in our DFT code, with a search for lower electronic states, 3 runs (88 to 97 atoms): 23 to 268 s each on 16 vCPUs (AMD EPYC, Intel Xeon).", "r²SCAN+rVV10 single point on a slab in our DFT code, with a search for lower electronic states, 2 runs (88 to 97 atoms): 96 to 131 s each on 16 vCPUs (AMD EPYC).", "optB88-vdW single point on a slab in our DFT code, with a search for lower electronic states, 2 runs (88 to 97 atoms): 29 to 63 s each on 16 vCPUs (AMD EPYC).", "RPBE single point on a slab in our DFT code, with a search for lower electronic states, 2 runs (88 to 97 atoms): 28 to 85 s each on 16 vCPUs (AMD EPYC, Intel Xeon).", "searches for saddles and their ends with a learned potential, and not DFT (97 atoms): 18 s on one shared H100.", "rev-vdW-DF2 force constants of an adsorbate by finite differences in our DFT code, 2 runs (97 atoms): 505 to 1,346 s each on 16 vCPUs (AMD EPYC, Intel Xeon)."]}